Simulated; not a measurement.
{"formula": "AuCN", "space_group": "P6mm", "property": "large polarons", "method": {"name": "r²SCAN+rVV10, by Fröhlich's model and Feynman's solution of it, from the band masses, the Born charges and the vibrations at Γ, with the response to a field in r²SCAN", "program": "dft", "known_error": "In our tests on six simple semiconductors and halides, the electrons' coupling lay within 20% of the value that follows from measurements in five (listed by Devreese, arXiv:cond-mat/0004497) and was half of it in CuCl (whose measured phonon we took from memory), and holes, edges of d or f bands and compounds of Pb, Bi or Po weren't tested."}, "notes": ["Spin–orbit coupling is left out. Where an edge is made of the levels of Au, other than s levels, it can change that carrier's mass severalfold, and the other values change with the mass.", "Masses are in electron masses, at the polar phonons' energy from each band edge, and α is the Fröhlich coupling. The model leaves out short-range forces, which can trap a carrier whatever its α.", "The remaining notes are on the crystal's structure and ground state.", "With spin–orbit coupling a gap in r²SCAN+rVV10 is usually too narrow, so it needn't be nearer the real one than the gap without."], "caution": "Some of these results are doubtful; see the notes after them.", "values": {"electron_frohlich_coupling": 0.114, "electron_polaron_binding_meV": 4.1, "electron_polaron_mass_m_e": 0.2, "hole_frohlich_coupling": null, "hole_polaron_binding_meV": null, "hole_polaron_mass_m_e": null, "mean_longitudinal_polar_phonon_meV": 36}, "structure": {"cell": {"a": 3.325, "c": 5.073}, "sites": [["Au", "1a", 0, 0, 0], ["C", "1a", 0, 0, 0.3804], ["N", "1a", 0, 0, 0.6082]], "relaxed_in": "r²SCAN+rVV10", "starting_structure": "a calculated one from the Materials Project"}, "ground_state": {"method": "r²SCAN+rVV10", "program": "dft", "energy_above_hull_meV_per_atom": 396, "magnetic_order": "none"}, "notes_on_the_results": {"notes": ["ε∞ is 6.27 and ε₀ is 6.78, and 1/ε∞ − 1/ε₀, as a mean over directions, is 0.0120. The longitudinal polar modes that screen most lie between 29 and 46 meV.", "Electrons, at L: the conductivity mass is 0.20, and α uses ⟨√m⟩² = 0.22. Summed over the polar modes, α is 0.11, and with a mean phonon of 36 meV the length √(ħ/2mω) is 22.2 Å. The polaron is bound by 4.1 meV, and its mass is 0.20. With the band's anisotropy, the coupling is taken to add to the polaron's mass as α = 0.13 would in a round band. By direction and band, the masses run from about 0.12 to 0.51 or more, so one mass stands for them only roughly.", "Holes, at M: the conductivity mass is 0.48, and α uses ⟨√m⟩² = 1.1. Summed over the polar modes, α is 0.25, and with a mean phonon of 36 meV the length √(ħ/2mω) is 9.7 Å. The polaron is bound by 9.3 meV, and its mass is 0.52. With the band's anisotropy, the coupling is taken to add to the polaron's mass as α = 0.48 would in a round band. By direction and band, the masses run from about 0.18 to 31 or more, so one mass stands for them only roughly. None of these numbers for the holes counts as a value, since in some directions their band turns back short of the energy at which its mass is fitted, which can make the conductivity mass several times too light, and since in r²SCAN+rVV10 another valley at K, or a flat stretch of the band, lies within 0.05 eV of their edge, and the model leaves that out.", "With so narrow a calculated gap, ε∞ and a light band's mass can be far off, and the polarons' values with them.", "The remaining notes are on the crystal's structure and ground state.", "At its size, the gap in r²SCAN+rVV10 is typically 20 to 40% too narrow, by our tests, and can be under half the real one."]}, "run_times": {"this_property": ["r²SCAN+rVV10 finite-difference Γ-point phonons with their ground state (3 atoms, 600 k-points): 20 s on 4 vCPUs (AMD EPYC).", "r²SCAN DFPT permittivity and Born charges with their ground state (3 atoms, 600 k-points, 2,560-point k-mesh for the density and further k-points of its own for the field's response): 19 s on 4 vCPUs (AMD EPYC).", "r²SCAN+rVV10 single point with band energies, 4 runs (3 atoms, 245 k-points): from 4 s (bands at 49 k-points) to 4 s (bands at 5 k-points) on 4 vCPUs (AMD EPYC), summing to 16 s.", "Together these used 3.7 vCPU-minutes."]}}